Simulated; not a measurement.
{"formula": "Sb3NS3", "space_group": "P6_3/m", "property": "Mössbauer parameters", "of": {"nucleus": "121Sb"}, "method": {"name": "r²SCAN+rVV10", "program": "dft", "known_error": "In our tests its isomer shifts missed 16 measured ones by 0.5 mm/s on average, and its quadrupole couplings missed 83 measured ones of various elements, three of them Sb's, by 10% in the median."}, "notes": ["The parameters are for atoms at rest. Velocities are for the γ ray of 37.13 keV. The coupling is eQVzz, for the ground level's tabulated quadrupole moment Q of −543 mb (Stone, IAEA, INDC(NDS)-0833, 2021).", "The isomer shift is against InSb, from the density at the nucleus by a straight line that is fitted to the measured shifts of 16 sites. In our tests that line put InSb itself at +0.47 mm/s, and not at zero. How well it ranks similar crystals hasn't been tested.", "Spin–orbit coupling is left out, which can move the gradients at and beside Sb. In our tests it moved some heavy elements' by next to nothing, and Bi's in Bi₂Se₃ by over half.", "The remaining notes are on the crystal's structure and ground state.", "Without spin–orbit coupling, a narrow gap in r²SCAN+rVV10 of a compound of Sb, Te, Hg or Tl can be too wide as well as too narrow."], "values": {"sites": {"Sb": {"isomer_shift_mm_per_s": -5.34, "quadrupole_coupling_mm_per_s": 13.15, "Vzz_1e21_V_per_m2": -30.0, "asymmetry": 0.16, "Vzz_axis": "at right angles to c"}}}, "structure": {"cell": {"a": 8.524, "c": 5.542}, "sites": [["Sb", "6h", 0.1032, 0.4194, 0.25], ["N", "2c", "1/3", "2/3", 0.25], ["S", "6h", 0.3928, 0.334, 0.25]], "relaxed_in": "r²SCAN+rVV10", "starting_structure": "a calculated one from the Alexandria database"}, "ground_state": {"method": "r²SCAN+rVV10", "program": "dft", "energy_above_hull_meV_per_atom": 103, "magnetic_order": "none"}, "notes_on_the_results": {"notes": ["By Löwdin's projections, Sb's valence shell holds 1.81 s and 2.29 p electrons, of which the p orbital along the axis of Vzz holds 0.83 electrons, and the two across it 0.73 each on average. These counts move charge from anions to cations, so they compare only between sites with like neighbours, and to about 0.03 electron. In our tests an imbalance of under 0.2 electron followed the gradient poorly. In a few test crystals an s electron was worth about −19 mm/s of shift, and a p electron +1."]}, "run_times": {"this_property": ["r²SCAN+rVV10 single point with electric field gradients (14 atoms, 175 k-points): 18 s on 4 vCPUs (AMD EPYC).", "r²SCAN+rVV10 single point (14 atoms, 175 k-points): 22 s on 4 vCPUs (AMD EPYC).", "Together these used 2.7 vCPU-minutes."]}}